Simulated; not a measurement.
{"formula": "LiReO3", "space_group": "R3c", "property": "electron–phonon coupling and superconductivity", "method": {"name": "An attempt at harmonic phonons and their coupling to the electrons by linear response in r²SCAN, without spin–orbit coupling, and then at the isotropic Eliashberg equations, with an assumed μ* of 0.13, the conventional value (arXiv:cond-mat/9604124), which we take at the phonons' root mean square energy", "program": "dft", "known_error": "In our tests on 39 superconductors it gave 0.3 to 5.5 times the measured transition temperature, and typically 1.3 times, on 20 its λ was typically 1.5 times the value inferred from experiment, and a few metals that hardly superconduct, or don't, got transitions of up to 12 K."}, "notes": ["Spin–orbit coupling is left out, which may matter with Re.", "The remaining notes are on the crystal's structure and ground state.", "Without a U, r²SCAN can turn an insulating oxide or halide with moments into a metal.", "The magnetic orders were compared without spin–orbit coupling, which is strong on Re, and can change which is lowest.", "r²SCAN can give a metal moments that are too large, or that the real one lacks, and can choose the wrong order."], "caution": "Some of these results are doubtful; see the notes after them.", "structure": {"cell": {"a": 5.067, "c": 13.508}, "sites": [["Li", "6a", 0, 0, 0], ["Re", "6a", 0, 0, 0.2151], ["O", "18b", 0.0512, 0.3379, 0.295]], "relaxed_in": "r²SCAN", "starting_structure": "a calculated one from the Materials Project"}, "values": {"electron_phonon_coupling_lambda": null, "superconducting_temperature_K": null}, "ground_state": {"method": "r²SCAN", "program": "dft", "energy_above_hull_meV_per_atom": 65, "magnetic_order": "antiferromagnetic"}, "notes_on_the_results": {"notes": ["No value is given. The ground state has moments, which a run in PBEsol didn't keep, and this calculation is of the crystal without them.", "The run's numbers follow all the same. They may be far off.", "The DFT code relaxed the crystal again in r²SCAN, where its volume is 0.4% smaller. Linear response gave its harmonic phonons and their coupling to the electrons, on a mesh that stands for a supercell 13 Å wide. The electrons' smearing of 0.4 eV, with which the phonons were calculated, can hide a weak charge-density wave. For the sums over the Fermi surface, the phonons and their coupling were interpolated onto a much denser mesh.", "Coupling: λ = 1.22, with 0.51 states per eV per atom at r²SCAN's Fermi level. The density of states is averaged over much less than 0.1 eV, and a mean over that range differs from it. The phonons that couple have a logarithmic mean of 31.8 meV and a root mean square of 39.8 meV, so λ⟨ω²⟩ = 1924 meV². That product goes inversely as the mass of the atoms that move, so it weighs light atoms most, and compares the strength of scattering only between crystals of like masses. The highest phonon is 90.0 meV.", "Phonons under 33.7 meV give half of λ. By wavevector, the 43% of the zone that couples most strongly gives half. The three lowest of the 30 branches give 11%. By the atoms that move, Li gives 0.23, Re gives 0.30 and O gives 0.69.", "Transition: the isotropic Eliashberg equations give 30.3 K with an assumed repulsion of μ* = 0.13 at the phonons' root mean square energy, 35.2 K with 0.10 and 25.7 K with 0.16. McMillan's formula gives 29.9 K, and Allen and Dynes's 32.3 K.", "The anisotropic equations, which let the gap vary over the Fermi surface as it can in a clean crystal, and follow the density of states away from the Fermi level, give 33.6 K. At a quarter of that temperature, the middle 90% of the states at the Fermi level have gaps of 4.12 to 6.87 meV, a spread of 47% of their mean.", "The coupling makes the electrons 1 + λ = 2.22 times as heavy, and with that their heat capacity over the temperature is γ = 13.30 mJ/(mol K²) per formula unit. The bands alone give a plasma energy of E = 3.6 eV and a Fermi speed of v = 0.31 × 10⁶ m/s, in the mean over directions. Without defects, the London penetration depth is then ħc√(1 + λ)/E = 81 nm. Mitrović's fit gives a superconducting gap of Δ = 5.31 meV for the isotropic transition, and so a coherence length of ħv/(πΔ(1 + λ)) = 5.58 nm.", "With an eighth of the points on the mesh for the Fermi surface, λ comes out within 1%, and the transition 0.1 K higher. The density of states on the mesh for the Fermi surface is 5% above the converged one, so λ is probably about as much too high. The figure that is given for the states at the Fermi level is the converged one, and not the mesh's. The phonons' own mesh wasn't refined. At q = (0, 0, 1.5) and q = (0.5, 0, 0.5) in the reciprocal axes of the cell that is given, where a distortion would double the primitive cell, the phonons are merely interpolated, so an instability there could be missed.", "The remaining notes are on the crystal's structure and ground state.", "In its magnetic order, a distortion strains the crystal by up to 0.4% and shifts atoms by up to 0.02 Å, which is averaged out in the structure that is given."]}, "run_times": {"this_property": ["r²SCAN single point, 2 runs (10 atoms): 6 s (108 k-points) and 8 s (1,024 k-points) on 4 vCPUs.", "r²SCAN relaxation (10 atoms, 432 k-points, 7 steps): 14 s on 16 vCPUs (Intel Xeon).", "r²SCAN DFPT electron–phonon coupling with its ground state, Boltzmann resistivity and Eliashberg equations (10 atoms, 432 k-points, 16-point q-mesh, 8,192-point fine k- and q-mesh): 12 min on 60 vCPUs (AMD EPYC).", "Together these used 12 vCPU-hours."]}}